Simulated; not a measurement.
{"formula": "HgTe", "space_group": "P3_221", "property": "point defect", "of": {"defect": "interstitial Te"}, "method": {"name": "r²SCAN+rVV10 supercell at one k-point, searched from several starting structures in PBEsol, corrected for its size, and set against HSE06's band edges", "program": "VASP 6.6.1, with our DFT code for the band edges and the permittivity, and pydefect 0.10.1 for the correction", "known_error": "This sort of defect wasn't checked systematically, but donors' levels deeper than 0.1 eV were 0.4 eV from measured ones on average, and anion vacancies' 0.6 eV; formation energies were 0.5 eV off for Schottky and Frenkel pairs, nearly all in halides, and a like calculation of neutral oxygen vacancies was 0.8 eV off."}, "notes": ["Charges from +2 to −2 were calculated, in a supercell of 54 atoms whose images lie 13.0 Å apart. There, at one mean-value k-point, away from Γ, VASP relaxed 16 defect structures with PBEsol, and then, with r²SCAN+rVV10, the best at each charge that the defect held. A relaxation stops, often at its first step in the second functional, once it is predicted to gain under 4 meV more in the first or 8 meV in the second, and that gain is counted. One that runs out of steps may have up to 50 meV left. The size correction (after Kumagai and Oba) uses a static permittivity of 28 to 42 by axis.", "Each charge's spin was chosen in PBEsol, at a k-point that splits degenerate levels, so a higher one may be the true one. Only the nearest neighbours are listed, so longer bonds may be left out.", "The remaining notes are on the crystal's structure and ground state.", "Without spin–orbit coupling, a narrow gap in r²SCAN+rVV10 of a compound of Sb, Te, Hg or Tl can be too wide as well as too narrow."], "values": {"host_band_gap_eV": 0.95, "stable_charges": [2, 0], "transition_levels": [{"charges": "+2/0", "above_valence_band_eV": 0.31, "below_conduction_band_eV": 0.65}], "formation_energy_with_fermi_level_at_valence_band_top_eV": {"+2": 0.9, "+1": 1.51, "0": 1.52, "-2": 3.54}, "formation_energy_with_fermi_level_in_mid_gap_eV": 1.52, "growth_for_these_energies": {"favours_the_defect": "most", "chemical_potentials_from_elements_at_0_K_eV": {"Te": 0.0}, "in_equilibrium_with": ["elemental Te"]}, "opposite_growth": {"chemical_potentials_from_elements_at_0_K_eV": {"Te": -0.3}, "in_equilibrium_with": ["elemental Hg"], "adds_to_formation_energy_eV": 0.3}, "capture_of_a_carrier": {"charge_before": 1, "captures": "hole", "zero_phonon_line_eV": 0.62, "relaxation_energy_eV": 0.54, "mean_phonon_energy_meV": null, "huang_rhys_factor": null, "classical_barrier_to_nonradiative_capture_eV": null, "emission_peak_if_radiative_eV": null, "emission_width_at_300_K_eV": null}}, "structure": {"cell": {"a": 4.558, "c": 10.284}, "sites": [["Hg", "3a", 0.3374, 0, "2/3"], ["Te", "3b", 0.4695, 0, "1/6"]], "relaxed_in": "r²SCAN+rVV10", "starting_structure": "a calculated one from the Materials Project"}, "ground_state": {"method": "r²SCAN+rVV10", "program": "our DFT code", "energy_above_hull_meV_per_atom": 9, "magnetic_order": "none"}, "notes_on_the_results": {"notes": ["Aligned by the mean electrostatic potential, HSE06's valence-band top lies 0.18 eV below r²SCAN+rVV10's, and its conduction-band bottom 0.11 eV above r²SCAN+rVV10's, whose gap is 0.66 eV with the supercell's settings. These values leave out spin–orbit coupling, which narrows the ground state's gap by 0.04 eV. Unless it is said below, a deep level stays put while those edges move, so its depth changes by that edge's shift.", "The level (+2/0) takes more than one electron at once (negative U), and there the charge +1 lies 0.31 eV higher. No negative state was found to be stable in the gap (though the crossing (0/−2) lies only 0.06 eV inside the conduction band).", "At a charge of 0, it has 2 Hg at 2.72 to 3.00 Å and 2 Te at 2.78 to 3.01 Å, and one Hg atom has moved 1.2 Å away from it. At a charge of +2, it has 3 Te at 2.78 to 3.03 Å and 2 Hg at 3.00 to 3.30 Å, and 2 Hg atoms have moved 0.8 to 1.0 Å away from it.", "At a charge of +1 the defect can capture a hole from the valence-band top, which frees 0.62 eV. The atoms then rearrange, by 39.1 amu^½ Å in mass-weighted distance, and give 0.54 eV to phonons, so the emission peaks at 0.08 eV. Of that relaxation, 0.05 eV is the correction for the cell's size, mostly for the ions' polarisation beyond it. The motion and its forces are only those within the cell. An atom moves by 1.5 Å or more, so that distance is too long if a like site lies nearer. By the forces that set off that motion, the phonons' mean energy is 3 meV, and so the Huang–Rhys factor is 212. That makes the band 0.09 eV wide at half its height in the cold, and 0.39 eV at 300 K. The two states' parabolas cross 0.00 eV up, which is the classical barrier to capture without light. Any error in HSE06's gap passes into these energies. This capture is at the level (+2/+1), 0.62 eV above the valence-band top and 0.34 eV below the conduction-band bottom. That isn't among the levels above, since the state at a charge of +1 misses being stable by 0.31 eV where it comes nearest. In that state, with one unpaired electron and 42% of the atoms' spin on two Te, it has 2 Hg at 2.75 to 3.10 Å and 2 Te at 2.76 to 3.05 Å, and one Hg atom has moved 1.2 Å away from it. One pair of parabolas doesn't describe so long a move, so the phonons' energy, the Huang–Rhys factor and the barrier can't be trusted. By these energies so much of what the capture frees goes to phonons that it would hardly give light, so its peak and width are only for information. In our tests in GaN, this method's emission peaks were 0.15 to 0.9 eV too low.", "The remaining notes are on the crystal's structure and ground state.", "The crystal lies 9 meV per atom above another structure of this formula, a measured one (COD 1537778) in space group F-43m."]}, "run_times": {"this_property": ["Our DFT code, r²SCAN single point, 2 runs (6 atoms): 9 s (75 k-points) and 18 s (243 k-points) on 4 vCPUs (Intel Xeon Platinum 8488C).", "Our DFT code, r²SCAN single point with band energies, 3 runs (6 atoms, 144 k-points): from 12 s (bands at 18 k-points) to 29 s (bands at 113 k-points) on 4 vCPUs, summing to 59 s.", "Our DFT code, HSE06 single point with band energies (6 atoms, 108 k-points, bands at 4 k-points): 56 s on 16 vCPUs (AMD EPYC).", "Our DFT code, r²SCAN DFPT Γ-point phonons, permittivity and Born charges with their ground state (6 atoms, 144 k-points, 576-point k-mesh for the density and further k-points of its own for the field's response): 76 s on 16 vCPUs (AMD EPYC).", "pydefect, finite-size charge corrections, 16 runs: 2 to 3 s each on 4 vCPUs, summing to 33 s.", "Its runs, timed or not, include those on the perfect crystal, and any on an element, but not those behind its hull of competing phases."]}}